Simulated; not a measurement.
{"formula": "C8H10K2O10", "space_group": "P2_1/c", "property": "refractive index and optical absorption", "method": {"name": "r²SCAN+rVV10 by independent particles, moved to HSE06's gap, without excitons, local fields, phonons or spin–orbit coupling", "program": "dft", "known_error": "In our tests on 54 crystals with direct gaps over 1.2 eV, it missed the refractive index measured below the gap by 3% on average, while Abbe numbers were about a quarter too high, and absorption near the edge was often only half the measured."}, "notes": ["Local fields, which are strong in a molecule or a molecular ion, would lower the index most along its bonds, and can halve the birefringence, though they hardly changed a carbonate's.", "The onsets share the error of HSE06's gap. In our tests on 19 crystals other than halides to which it gave over 6 eV, HSE06 missed the measured gap, mostly an edge of absorption, by 0.65 eV on average, and was usually too narrow.", "Coordinates of k are in the reciprocal axes of the conventional cell.", "The remaining notes are on the crystal's structure and ground state.", "The gap in r²SCAN+rVV10 is typically 20 to 30% too narrow, by our tests."], "structure": {"cell": {"a": 6.106, "b": 15.3, "c": 7.574, "beta": 125.58}, "sites": [["K", "4e", 0.0025, 0.2078, 0.456], ["H", "4e", 0.1336, 0.0669, 0.2616], ["H", "4e", 0.3096, 0.0575, 0.0555], ["H", "4e", 0.3517, 0.0209, 0.6324], ["H", "4e", 0.4865, 0.1616, 0.384], ["H", "4e", 0.4748, 0.2609, 0.4214], ["C", "4e", 0.084, 0.0049, 0.176], ["C", "4e", 0.1524, 0.5727, 0.8235], ["C", "4e", 0.2008, 0.5023, 0.5381], ["C", "4e", 0.3788, 0.5802, 0.5881], ["O", "4e", 0.079, 0.6462, 0.7396], ["O", "4e", 0.291, 0.5612, 0.0296], ["O", "4e", 0.3161, 0.6405, 0.4604], ["O", "4e", 0.3631, 0.2107, 0.3375], ["O", "4e", 0.3894, 0.0799, 0.7199]], "relaxed_in": "r²SCAN+rVV10", "starting_structure": "a measured one from the Crystallography Open Database"}, "values": {"refractive_index_at_long_wavelengths": 1.59, "electronic_permittivity": 2.53, "refractive_index_at_589_nm": 1.6, "refractive_index_at_589_nm_by_polarisation": {"at 4° from a": 1.53, "along b": 1.63, "nearly perpendicular to the ab plane": 1.65}, "birefringence_at_long_wavelengths": 0.119, "birefringence_at_589_nm": 0.126, "abbe_number": 63, "onset_of_direct_absorption_at_1_per_μm_eV": 6.36, "onset_above_band_gap_eV": 0.09, "onset_of_direct_absorption_at_10_per_μm_eV": 7.01, "direct_absorption_at_589_nm_per_μm": 0, "efficiency_of_an_ideal_solar_cell_0.5_μm_thick_by_direct_absorption_percent": 0.0}, "ground_state": {"method": "r²SCAN+rVV10", "program": "dft", "energy_above_hull_meV_per_atom": 117, "magnetic_order": "none"}, "notes_on_the_results": {"notes": ["Every transition is moved up by 1.39 eV, which makes the least direct gap 6.28 eV, as in HSE06. That is also its band gap, to within 0.02 eV.", "The transition across r²SCAN+rVV10's least direct gap, at a point near k = (0.29, 0, −0.25), is forbidden or nearly so: its Kane energy 2|p|²/m is under 0.01 eV. The first transition at that point whose mean Kane energy is 1 eV or more lies 0.98 eV higher.", "Some polarisation reaches 1 per μm at 6.33 eV, and each has done so by 6.39 eV. But they don't all reach it at once until 6.57 eV.", "Up to 13 eV, the mean ε₂, smoothed by 0.1 eV, has 5 peaks, of which the lowest in energy and the most prominent are 0.90 at 7.3 eV, 2.8 at 8.4 eV, 1.9 at 9.0 eV and 1.6 at 9.8 eV."]}, "run_times": {"this_property": ["HSE06 single point with band energies (60 atoms, 10 k-points, bands at 9 k-points): 37 s on 16 vCPUs (AMD EPYC).", "r²SCAN+rVV10 single point with independent-particle optics (60 atoms, 30 k-points, 262 bands, k·p interpolation between the k-points): 51 s on 16 vCPUs (AMD EPYC).", "r²SCAN+rVV10 single point with independent-particle optics (60 atoms, 30 k-points, 1 k-point for the optics, 96 empty bands): 37 s on 16 vCPUs (AMD EPYC).", "Together these used 33 vCPU-minutes."]}}